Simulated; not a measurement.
{"formula": "Li3CeSb2", "space_group": "P-3m1", "property": "Raman spectrum", "method": {"name": "harmonic modes at Γ, from force constants by displacements in r²SCAN", "program": "The DFT code, with our own scripts for the modes and their symmetries", "known_error": "In our tests on 11 magnets with a gap, ten of them with a U, half of 62 measured Raman lines were met within 1.2%, and nine in ten within 3.8%."}, "notes": ["Only a few kinds of bond are examined in naming a mode's motion, so it may also stretch others.", "The magnetic order has less symmetry than the atoms, and the modes are averaged over its domains, so any splitting that it causes is left out.", "Scattering by magnons is left out.", "The values leave out spin–orbit coupling.", "The remaining notes are on the crystal's structure and ground state.", "r²SCAN leaves the 4f electron of trivalent Ce at the Fermi level, which can make an insulator a metal. A partly filled 4f shell has several states in r²SCAN, and a calculation can end in one that is up to 0.1 eV per atom above the lowest.", "In our tests on intermetallic compounds and pnictides of trivalent Ce, HSE06 narrowed the gap in over a third, and widened it in most others. So the gap in r²SCAN can be too wide as well as too narrow.", "r²SCAN can choose the wrong magnetic order, or give one to a crystal that really has none."], "caution": "Some of these results are doubtful; see the notes after them.", "values": {"lines_allowed_by_symmetry": 4, "strongest_line_cm-1": null, "strongest_line_percent_of_area": null, "strongest_line_efficiency_1e-9_per_cm_per_sr": null, "total_efficiency_1e-9_per_cm_per_sr": null, "lines": [{"frequency_cm-1": 88, "symmetry": "Eg", "kinetic_energy_and_motion": "Sb 97%"}, {"frequency_cm-1": 120, "symmetry": "A1g", "kinetic_energy_and_motion": "Sb 100%"}, {"frequency_cm-1": 280, "symmetry": "A1g", "kinetic_energy_and_motion": "Li 100%; stretches Li–Sb"}, {"frequency_cm-1": 356, "symmetry": "Eg", "kinetic_energy_and_motion": "Li 97%; stretches Li–Sb"}], "optical_modes_by_where_symmetry_allows_them": {"Raman": "2A1g + 2Eg", "infrared": "3A2u + 3Eu"}}, "structure": {"cell": {"a": 4.619, "c": 7.419}, "sites": [["Li", "1a", 0, 0, 0], ["Li", "2d", "1/3", "2/3", 0.1426], ["Ce", "1b", 0, 0, 0.5], ["Sb", "2d", "1/3", "2/3", 0.7562]], "relaxed_in": "r²SCAN", "starting_structure": "a calculated one from the Materials Project"}, "ground_state": {"method": "r²SCAN", "program": "dft", "energy_above_hull_meV_per_atom": 0, "magnetic_order": "antiferromagnetic"}, "notes_on_the_results": {"notes": ["The lines' areas aren't calculated. The DFT code gives a magnet's only in a GGA, and in PBEsol without a U this one has no gap, or almost none.", "Its harmonic spectrum, by frozen waves, isn't settled, since shifts of the atoms by about 0.003 Å changed the energy or the moments by more than harmonic forces allow. So its stability isn't known, and the same may have spoilt the numbers here."]}, "run_times": {"this_property": ["r²SCAN finite-difference Γ-point phonons with their ground state (12 atoms, 144 k-points, spin-polarised): 23 min on 16 vCPUs (AMD EPYC).", "PBEsol single point (12 atoms, 36 k-points, spin-polarised): 11 s on 4 vCPUs (Intel Xeon).", "Together these used 6.1 vCPU-hours."]}}